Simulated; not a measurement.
{"formula": "NiMnSe3", "space_group": "R-3", "property": "relaxed structure and formation energy", "method": {"name": "r²SCAN", "program": "dft", "known_error": "On magnetic metals in our tests, it missed measured formation enthalpies by 0.08 eV per atom and volumes by 2% on average. Its competing phases and elements may have used any of our builds. Put on one zero, their energies agreed within 0.13 meV per atom in nine of ten, but about one magnetic run in fifty ended in another state."}, "notes": ["A learned potential took the relaxation's first steps, and DFT finished it. No distortion of lower symmetry was looked for, except any that an order of spins or orbitals brings, so the crystal may be unstable against one.", "The hull is built from a list of measured and predicted phases of these elements, in the same method. Most of those were relaxed by a learned potential and then loosely by DFT, which in a few left the potential's cell as it was.", "In our tests the cohesive energies of 22 transition metals missed by 0.4 eV per atom on average, and a compound carries its elements' errors in proportion.", "The states at the Fermi level are averaged over about 0.1 eV.", "Our list of phases has no other structure of this formula, so none was compared.", "Without a U, r²SCAN can turn an insulating sulfide or selenide with moments into a metal, as r²SCAN did GaV₄S₈ in our tests, though most such metals had no gap in HSE06 either.", "r²SCAN can give a metal moments that are too large, or that the real one lacks, and can choose the wrong order."], "caution": "Some of these results are doubtful; see the notes after them.", "structure": {"cell": {"a": 6.288, "c": 16.64}, "sites": [["Ni", "6c", 0, 0, 0.1539], ["Mn", "6c", 0, 0, 0.3432], ["Se", "18f", 0.0014, 0.3128, 0.7518]], "relaxed_in": "r²SCAN", "before_relaxation": {"source": "a calculated one from the Alexandria database", "space_group": "R-3", "cell": {"a": 6.266, "c": 16.196}, "sites": [["Ni", "6c", 0, 0, 0.157], ["Mn", "6c", 0, 0, 0.3403], ["Se", "18f", 0.0029, 0.3186, 0.7513]]}}, "values": {"formation_energy_eV_per_atom": -0.489, "energy_above_hull_meV_per_atom": 82, "cohesive_energy_eV_per_atom": 3.58, "band_gap_eV": 0.0, "states_at_fermi_level_per_eV_per_atom": 0.16, "unenhanced_sommerfeld_coefficient_mJ_per_K2_per_mol_of_atoms": 0.39, "density_g_per_cm3": 6.13, "volume_Å3_per_atom": 18.99, "magnetic_order": "ferrimagnetic", "kind_of_order_is_decided_in_this_method": false, "net_moment_μB_per_formula_unit": 3.0, "dimensions_of_bonding": 3, "is_polar": false, "nearest_neighbours_Å": {"Ni–Se": 2.44, "Mn–Se": 2.51}, "neighbours": {"Ni": "6 Se (3 at 2.44 and 3 at 2.51 Å) [NiSe₆ octahedron, angles 85 to 100°]", "Mn": "6 Se (3 at 2.51 and 3 at 2.52 Å) [MnSe₆ octahedron, angles 85 to 97°]", "Se": "2 Ni at 2.44 and 2.51 Å and 2 Mn at 2.51 and 2.52 Å"}, "shortest_distances_of_other_pairs_Å": {"Ni–Mn": 3.15, "Mn–Mn": 3.65, "Ni–Ni": 3.65}, "lowest_mixture_of_other_formulas": [{"formula": "NiSe2", "space_group": "Pa-3", "share_of_atoms": 0.6, "formation_energy_eV_per_atom": -0.325, "structure_is_from": "the Materials Project"}, {"formula": "MnSe", "space_group": "F-43m", "share_of_atoms": 0.4, "formation_energy_eV_per_atom": -0.94, "structure_is_from": "the Materials Project"}], "energy_above_that_mixture_meV_per_atom": 82}, "notes_on_the_results": {"notes": ["Through its 6 Se, Ni shares a face with 1 Mn, edges with 3 Ni, and corners with 9 Mn. Through its 6 Se, Mn shares a face with 1 Ni, edges with 3 Mn, and corners with 9 Ni.", "The formation energy is relative to ferromagnetic fcc Ni, antiferromagnetic δ-Mn (lower in r²SCAN than its usual form) and trigonal Se.", "The MnSe in the mixture lies 40 meV per atom below its usual form, which is in space group Fm-3m (COD 1541251).", "The magnetic order is undecided, since the lowest states are too close to rank with confidence.", "In its magnetic order, a distortion shifts atoms by up to 0.03 Å, which is averaged out in the structure that is given. Before that averaging, half of Ni has 6 Se (3 at 2.45 and 3 at 2.47 Å) and half has 6 Se (3 at 2.44 and 3 at 2.55 Å).", "It has no gap, as the valence and conduction bands overlap, by at least 0.42 eV."]}, "run_times": {"relaxation_and_ground_state": ["The learned potential PET-OMat, first guess at the structure, which DFT may not use (10 atoms): 10 s on 4 vCPUs (AMD EPYC).", "r²SCAN single point (10 atoms, 4×4×4 k-mesh, spin-polarised): 3.2 min on 4 vCPUs (AMD EPYC).", "r²SCAN relaxation, 4 runs (spin-polarised): from 14 s (10 atoms, 6×6×6 k-mesh, 6 steps) to 45 s (20 atoms, 108 k-points, 5 steps) on 16 vCPUs (AMD EPYC), summing to 1.7 min.", "r²SCAN single point, 28 runs (spin-polarised): from 8 s (10 atoms, 100 k-points, light settings) to 94 s (20 atoms, 256 k-points) on 16 vCPUs (AMD EPYC), summing to 11 min.", "r²SCAN single point (10 atoms, 100 k-points, spin-polarised, light settings): 15 s on 4 vCPUs (AMD EPYC).", "r²SCAN single point with band energies, 3 runs (10 atoms, 8×8×8 k-mesh, spin-polarised): from 31 s (bands at 15 k-points) to 50 s (bands at 246 k-points) on 16 vCPUs (AMD EPYC), summing to 1.9 min.", "Together these used 4.1 vCPU-hours."]}}